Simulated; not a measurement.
{"formula": "Hf4MnCu", "space_group": "P4/mmm", "property": "magnetocrystalline anisotropy and orbital moments", "method": {"name": "r²SCAN with spin–orbit coupling, in the projected form, by second variation, summed by tetrahedra", "program": "dft", "known_error": "On 20 ferromagnetic metals in our tests, given their measured structures and orders, it had the measured easy direction for 16 and the anisotropy constant within a factor of two for 10, but another order can reverse its sign. r²SCAN has no unique form for spins that can tilt. On 60 random magnets with small cells, in the DFT code but with smearing, older PAW data and coarser k-meshes, the spin–orbit part in its multicollinear form, which we trust less, differed from the projected form's by a median of 21%, and had the other sign for 6. In the projected form, second variation came within 10% of self-consistent runs for 56 of the 58 of those that had both."}, "notes": ["The anisotropy field is 2K/M, the magnetic hardness is √(K/μ₀M²), and the bound on the energy product is for a coercivity as large as that field.", "With so heavy an element, second variation can be a third off a self-consistent result.", "The anisotropy is for 0 K, and includes the dipolar energy. We haven't tested the orbital moments against measurements.", "An element's sites are numbered as they come in the structure.", "The remaining notes are on the crystal's structure and ground state.", "r²SCAN can give a metal moments that are too large, or that the real one lacks, and can choose the wrong order."], "values": {"anisotropy_constant_MJ_per_m3": 5.72, "anisotropy_energy_meV_per_magnetic_atom": 4.1, "easy_axis": "c", "direction_is_clear_of_the_k_point_error": true, "anisotropy_field_T": 40, "magnetic_hardness_parameter": 7.49, "bound_on_the_energy_product_kJ_per_m3": 26, "spin_magnetisation_T": 0.36, "orbital_moments_μB": {"spins along c": {"Hf1": -0.009, "Hf2": -0.037, "Mn": -0.071}, "spins along a": {"Hf1": -0.015, "Hf2": -0.022, "Mn": -0.042}}}, "structure": {"cell": {"a": 3.151, "c": 11.566}, "sites": [["Hf", "2g", 0, 0, 0.3498], ["Hf", "2h", 0.5, 0.5, 0.1657], ["Mn", "1a", 0, 0, 0], ["Cu", "1d", 0.5, 0.5, 0.5]], "relaxed_in": "r²SCAN", "starting_structure": "a calculated one from the Alexandria database"}, "ground_state": {"method": "r²SCAN", "program": "dft", "energy_above_hull_meV_per_atom": 52, "magnetic_order": "ferromagnetic"}, "notes_on_the_results": {"notes": ["Spin–orbit coupling is added to the collinear state by second variation. In r²SCAN the spin moments within atomic spheres are Hf1 0.07, Hf2 −0.14, Mn 3.74 μB.", "The easy axis is c. Spins at right angles to it, along a, cost 4.10 meV per magnetic atom more, so K = 5.72 MJ/m³, to within about 0.14 from the k-points and how they are summed.", "In meV per magnetic atom, the energy along a less that along c is made of +4.40 from spin–orbit coupling in second variation with smearing, −0.19 from removing the smearing and −0.10 from the dipolar fields between the atoms (without a sample's shape). Half the change in each element's spin–orbit energy is Hf +4.06, Mn +0.31, Cu −0.05. That splits what two elements cause together equally between them, and would add up to the first part if second order were exact.", "Orbital moments are means over a site's atoms, projected on orthogonalised (Löwdin) atomic orbitals, in second variation, and positive where parallel to the atom's spin.", "The dipolar part is summed over the spin density of the run without spin–orbit coupling. It leaves out each atom's field on itself, taking an atom to be all the points that lie nearest to it.", "In its projected form, r²SCAN sees the spin density only along the direction that is being tested, so a tilt of the spins away from that direction has no exchange field.", "The finest k-mesh has 3,456 points. The directions' energies are summed on it by tetrahedra, which have no smearing but converge more slowly with the k-mesh. The density, the spin and orbital moments and the elements' shares have a Gaussian smearing of 0.1 eV. The PAW data and the cutoff, of 528 eV, are the defaults of the DFT code."]}, "run_times": {"this_property": ["r²SCAN single point (6 atoms, 432 k-points, spin-polarised): 45 s on 4 vCPUs (Intel Xeon).", "NumPy and SciPy, dipolar sum over the spin density: 5 s on 4 vCPUs (Intel Xeon).", "r²SCAN single point with force-theorem magnetic anisotropy, continued from the converged state (6 atoms, 432 k-points, 3,456-point k-mesh for the non-self-consistent bands, spin-polarised): 5.5 min on 4 vCPUs (Intel Xeon).", "Together these used 25 vCPU-minutes."]}}